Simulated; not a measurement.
{"formula": "TaRhB", "space_group": "Cmcm", "property": "magnetic ground state among collinear orders", "method": {"name": "r²SCAN", "program": "dft", "known_error": "On metals with no moment on V to Ni or in an f shell in our tests, it told rightly whether a magnet has a net moment or is an antiferromagnet in 4 of 7, gave moments to 7 of 18 that have no magnetic order, and made weak magnets' moments several times too large. Its competing phases and elements may have used any of our builds. Put on one zero, their energies agreed within 0.13 meV per atom in nine of ten, but about one magnetic run in fifty ended in another state."}, "notes": ["The moments are spins alone, and a site's is that within a sphere whose radius is about 0.4 of its atom's shortest bond.", "The values leave out spin–orbit coupling."], "caution": "Some of these results are doubtful; see the notes after them.", "structure": {"cell": {"a": 3.364, "b": 14.196, "c": 3.064}, "sites": [["Ta", "4c", 0, 0.0927, 0.25], ["Rh", "4c", 0, 0.3066, 0.25], ["B", "4c", 0, 0.4675, 0.25]], "relaxed_in": "r²SCAN", "starting_structure": "a calculated one from the Alexandria database"}, "values": {"magnetic_order": "ferromagnetic", "kind_of_order_is_decided_in_this_method": false, "net_moment_μB_per_formula_unit": 0.12, "magnetisation_T": 0.039, "site_moments_μB": {"Rh": 0.11}, "spin_polarisation_at_fermi_level_percent": -16, "list_of_orders": [{"order": "parallel spins", "energy_meV_per_magnetic_atom": -1.9}, {"order": "no moments", "energy_meV_per_magnetic_atom": 0}]}, "ground_state": {"method": "r²SCAN", "program": "dft", "energy_above_hull_meV_per_atom": 67}, "notes_on_the_results": {"notes": ["By their coarse meshes of k-points, the list's energies can be several meV off.", "The polarisation is averaged over about 0.1 eV, and is negative since it favours the minority spin.", "The magnetic order is undecided, since the lowest states are too close to rank with confidence. The values are for one of them. DFT often gives a metal weak moments that the real one lacks, so this one's may not be real.", "This is the lowest state found from 11 collinear starts. The list's distances and energies, per Rh, are from rougher runs with fewer k-points, on the structure relaxed from parallel spins. With the two compared states relaxed and with the full k-points, the best other state lies 0.2 meV per Rh higher.", "Its states at the Fermi level have no value with spin–orbit coupling, since the ground state and the further runs with it and without it don't all have the same net moment, which may or may not be the coupling's doing."]}}